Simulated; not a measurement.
{"material": "amorphous SiO₂/largely crystalline HfO₂ with an oxide layer of 75% Nb and 25% Ba", "family": "dipole layers between amorphous silica and largely crystalline hafnia", "design": {"dopant": "Nb", "codopant": "Ba", "share": 25}, "added_cations_1e14_per_cm2": {"Ba": 1.81, "Nb": 5.44}, "method": "Learned potentials made this structure. NEP89 quenched the two films, and PET-MAD relaxed them, and then, with every mass set to 25 u, melted the middle of the stack at 5000 K, held it at 3200 K for 4.5 ps, cooled it to 1400 K in 9 ps and then to 100 K, and relaxed it. r²SCAN at 500 eV (PAW, Γ point, dipole correction) then relaxed it for up to 12 steps, towards 0.12 eV/Å. Atoms tagged 0 stayed where the potentials put them, and those tagged 2 moved as one body. The undoped stacks' and crystalline oxides' values were calculated beforehand in the DFT code, with the same PAW files. A threshold shift is the vacuum step of a blank, which is the same stack with a layer of HfO₂, less this stack's.", "check_against_measurements": "This method missed its check: for six elements, differences between mean shifts were 0.32 V off, where 0.25 was allowed and predicting no change gives 0.44. That supports a large change's direction, and not its size. The other quantities are unchecked. No measured shift was compared for Ba. No measured shift was compared for Nb.", "limits": "There is no silicon channel, gate metal or fixed charge, and the layer was put at the interface by hand. The potentials have no explicit long-range electrostatics. PET-MAD's energies favour large dipoles more than r²SCAN's do, so it probably exaggerates differences between layers. The slab's free faces can set its gap. The melt's height is fixed by an assumed volume for each oxide, which the added thickness mostly repeats.", "note": "This is one small glass. Its step scatters from glass to glass by 0.6 to 1.2 V, depending on the layer, so only the mean of many is a prediction. A state's shares are as the DFT code divides it among the atoms, and another division would give other shares.", "zero_of_the_shifts": "The blank only adds HfO₂ to HfO₂, which should shift nothing, yet its vacuum step lies 0.26 ± 0.05 V from that of the stack with no layer, for an unknown cause. So the zero of these shifts is unsure by about that much, and those from the blank were mostly more negative than the measured ones.", "threshold_shift_of_all_cells_V": {"mean": -0.672, "standard_error": 0.066, "cells": 127, "mean_from_the_stack_with_no_layer": -0.406}, "r2SCAN": {"vacuum_step_hafnia_less_silica_eV": -1.379, "slab_gap_eV": 3.817, "highest_filled_state_shares": {"O": 0.96, "Si": 0.0, "Hf": 0.02, "Nb": 0.01, "Ba": 0.0}, "lowest_empty_state_shares": {"O": 0.34, "Si": 0.0, "Hf": 0.06, "Nb": 0.6, "Ba": 0.0}, "threshold_shift_V": 0.381, "largest_force_left_eV_per_angstrom": 0.098, "dopants": {"Ba": {"effective_coordination_number": 5.16, "oxygen_bond_angstrom": 2.665, "share_of_its_oxygens_on_Si": 0.36, "share_of_its_oxygens_on_Hf": 0.09}, "Nb": {"effective_coordination_number": 4.35, "oxygen_bond_angstrom": 1.905, "share_of_its_oxygens_on_Si": 0.21, "share_of_its_oxygens_on_Hf": 0.46}}, "Si_O_Si_bridges": 44, "oxygens_on_one_Si": 8, "O_O_bonds": 0}, "structure_from_the_learned_potentials": {"cell_angstrom": [10.5, 10.5, 30.0], "elements": "O O Si Si Si Si O Si O O O Si O O O O O O O O Si Si Si Si O O O O O O O Si O O O O O O Si O Si O O O Si Si Si Si O O Si Si Si O O O Si O O O O O O Si Si Si O O O O O O Hf O O O Hf O Hf O O Hf Hf O Hf O O O O Hf O Hf Hf O O O O O O O O O O O O O O O O Hf O O Hf Hf O Hf O O O O Hf Hf Hf O Hf Hf Hf Hf O O O O O O Hf O O O O Hf Hf O O Hf Nb O O Ba O O Nb O Nb O O O O O O Nb O Nb O Nb O O O Ba O", "tags": "0100001111100111010100100100001000100110110110111110111110110001001100001121112222212221222111221122212121111112122221121212122112112221121121211111111111111111111111111", "positions_angstrom": [[1.488, 1.186, 7.017], [3.91, 1.414, 10.187], [5.208, 3.607, 6.361], [2.001, 6.512, 8.582], [0.108, 1.765, 7.711], [2.524, 10.424, 6.791], [0.197, 3.634, 11.225], [7.968, 0.995, 11.846], [5.879, 4.456, 12.355], [7.213, 2.355, 12.233], [9.566, 1.309, 11.841], [10.142, 4.735, 8.011], [2.964, 9.984, 8.31], [1.837, 7.84, 16.5], [4.191, 9.362, 10.221], [9.366, 9.323, 10.599], [0.076, 7.246, 5.217], [0.444, 8.658, 13.359], [6.92, 10.474, 6.229], [1.953, 1.424, 15.165], [5.449, 0.636, 6.563], [6.545, 5.991, 6.502], [4.404, 4.808, 11.735], [3.738, 6.014, 6.226], [5.057, 3.62, 7.977], [6.679, 3.782, 9.96], [7.717, 6.801, 5.746], [5.443, 2.107, 5.884], [2.614, 6.814, 5.393], [1.752, 9.341, 5.859], [2.573, 7.11, 9.965], [5.653, 4.68, 9.04], [9.348, 0.839, 7.202], [1.266, 7.563, 7.585], [6.876, 8.614, 10.714], [9.539, 5.99, 7.19], [3.376, 6.123, 7.811], [7.775, 3.267, 18.921], [9.735, 4.885, 10.886], [9.103, 8.836, 6.332], [3.473, 1.197, 14.562], [0.12, 1.731, 9.338], [10.342, 3.314, 7.231], [7.493, 10.215, 12.788], [7.099, 3.804, 11.519], [9.23, 7.217, 6.146], [3.204, 1.882, 11.594], [7.144, 8.595, 12.316], [4.633, 5.265, 10.181], [9.237, 4.637, 9.346], [0.222, 2.042, 10.942], [4.172, 0.146, 9.188], [4.313, 7.489, 13.312], [8.385, 4.731, 11.761], [10.429, 6.314, 11.201], [3.332, 8.295, 12.332], [2.909, 8.501, 10.786], [7.96, 9.428, 8.426], [1.64, 1.547, 11.472], [7.511, 0.636, 10.334], [6.523, 4.466, 5.935], [3.907, 4.44, 5.798], [3.986, 0.092, 6.043], [7.916, 9.607, 9.971], [1.427, 7.761, 5.969], [8.323, 10.082, 7.0], [5.884, 7.911, 13.034], [3.667, 1.089, 12.93], [5.176, 6.732, 6.035], [1.083, 5.178, 8.622], [6.45, 5.825, 8.153], [5.37, 0.556, 8.182], [7.466, 1.936, 20.6], [2.454, 2.866, 17.495], [7.563, 4.32, 22.961], [1.404, 5.007, 16.963], [3.558, 8.903, 16.413], [8.191, 8.53, 19.768], [7.564, 8.101, 24.34], [0.568, 6.855, 22.758], [4.063, 4.326, 22.97], [5.814, 5.437, 23.244], [4.061, 8.104, 24.345], [10.191, 2.717, 16.466], [5.814, 0.193, 23.252], [0.563, 4.325, 22.97], [9.313, 1.555, 24.732], [5.81, 5.709, 21.197], [2.312, 1.56, 24.74], [4.063, 2.856, 24.364], [5.813, 1.557, 24.73], [4.119, 1.882, 20.739], [7.361, 7.008, 20.733], [0.843, 6.228, 18.988], [2.313, 9.252, 24.776], [2.313, 4.005, 24.783], [5.869, 0.371, 21.146], [0.738, 0.938, 19.073], [9.31, 4.001, 24.782], [0.566, 9.579, 22.96], [4.056, 1.607, 22.777], [7.481, 0.539, 19.088], [2.312, 6.81, 24.723], [4.105, 7.68, 14.873], [7.562, 1.603, 22.775], [9.261, 5.918, 20.902], [9.42, 0.548, 20.96], [2.216, 10.187, 17.342], [0.491, 8.916, 19.664], [4.11, 6.669, 20.552], [8.524, 7.868, 12.683], [4.051, 6.855, 22.759], [9.38, 10.058, 19.057], [0.565, 8.102, 24.344], [5.815, 9.248, 24.772], [2.313, 0.198, 23.257], [7.563, 9.575, 22.953], [5.632, 8.128, 20.432], [9.81, 0.062, 17.125], [4.061, 9.58, 22.96], [0.938, 1.244, 17.0], [0.563, 2.856, 24.364], [5.808, 9.781, 19.293], [9.314, 6.805, 24.712], [0.482, 2.093, 20.705], [9.313, 5.436, 23.244], [2.313, 5.442, 23.248], [2.415, 9.86, 19.376], [3.803, 5.554, 18.982], [5.816, 4.002, 24.782], [9.308, 5.144, 17.46], [2.46, 3.008, 20.376], [5.811, 6.808, 24.71], [0.565, 1.607, 22.777], [7.563, 2.854, 24.36], [2.252, 5.689, 21.124], [0.257, 3.644, 19.252], [9.312, 9.246, 24.77], [2.665, 8.173, 20.567], [0.849, 7.205, 20.692], [9.315, 0.192, 23.253], [4.184, 0.589, 19.214], [7.561, 6.849, 22.756], [2.159, 4.471, 18.901], [2.632, 3.741, 15.733], [1.146, 4.101, 14.557], [7.376, 5.999, 18.958], [9.131, 9.107, 14.999], [3.775, 5.062, 15.893], [4.1, 8.769, 18.339], [10.405, 8.189, 11.748], [9.171, 3.118, 20.986], [7.694, 7.314, 17.58], [4.0, 5.935, 12.817], [1.403, 9.083, 10.855], [3.475, 3.488, 11.766], [2.31, 0.486, 21.134], [4.155, 10.45, 15.302], [7.343, 6.765, 15.931], [0.516, 6.727, 17.016], [8.536, 4.004, 14.592], [9.019, 4.49, 19.287], [4.125, 2.665, 14.931], [9.977, 4.318, 15.554], [6.633, 8.831, 17.591], [5.743, 2.929, 20.656], [10.229, 6.368, 15.38], [6.103, 4.665, 15.018], [9.486, 7.98, 17.482]]}, "structure_after_r2SCAN": {"cell_angstrom": [10.5, 10.5, 30.0], "elements": "O O Si Si Si Si O Si O O O Si O O O O O O O O Si Si Si Si O O O O O O O Si O O O O O O Si O Si O O O Si Si Si Si O O Si Si Si O O O Si O O O O O O Si Si Si O O O O O O Hf O O O Hf O Hf O O Hf Hf O Hf O O O O Hf O Hf Hf O O O O O O O O O O O O O O O O Hf O O Hf Hf O Hf O O O O Hf Hf Hf O Hf Hf Hf Hf O O O O O O Hf O O O O Hf Hf O O Hf Nb O O Ba O O Nb O Nb O O O O O O Nb O Nb O Nb O O O Ba O", "tags": "0100001111100111010100100100001000100110110110111110111110110001001100001121112222212221222111221122212121111112122221121212122112112221121121211111111111111111111111111", "positions_angstrom": [[1.488, 1.186, 7.017], [3.919, 1.421, 10.166], [5.208, 3.607, 6.361], [2.001, 6.512, 8.582], [0.108, 1.765, 7.711], [2.524, 10.424, 6.791], [0.229, 3.637, 11.21], [8.004, 1.001, 11.841], [5.913, 4.458, 12.369], [7.244, 2.362, 12.232], [9.6, 1.317, 11.836], [10.142, 4.735, 8.011], [2.964, 9.984, 8.31], [2.04, 7.83, 16.547], [4.21, 9.362, 10.212], [9.414, 9.321, 10.582], [0.076, 7.246, 5.217], [0.49, 8.665, 13.354], [6.92, 10.474, 6.229], [2.195, 1.361, 15.146], [5.449, 0.636, 6.563], [6.545, 5.991, 6.502], [4.432, 4.783, 11.746], [3.738, 6.014, 6.226], [5.057, 3.62, 7.977], [6.691, 3.78, 9.951], [7.717, 6.801, 5.746], [5.443, 2.107, 5.884], [2.614, 6.814, 5.393], [1.752, 9.341, 5.859], [2.585, 7.109, 9.961], [5.653, 4.68, 9.04], [9.348, 0.839, 7.202], [1.266, 7.563, 7.585], [6.922, 8.618, 10.716], [9.539, 5.99, 7.19], [3.376, 6.123, 7.811], [8.099, 3.153, 18.872], [9.76, 4.883, 10.882], [9.103, 8.836, 6.332], [3.693, 1.104, 14.514], [0.143, 1.73, 9.337], [10.342, 3.314, 7.231], [7.521, 10.222, 12.782], [7.116, 3.809, 11.504], [9.23, 7.217, 6.146], [3.243, 1.858, 11.591], [7.181, 8.597, 12.316], [4.64, 5.24, 10.188], [9.246, 4.643, 9.348], [0.262, 2.041, 10.94], [4.172, 0.146, 9.188], [4.362, 7.448, 13.289], [8.403, 4.73, 11.75], [10.455, 6.31, 11.198], [3.384, 8.287, 12.33], [2.938, 8.494, 10.791], [7.96, 9.428, 8.426], [1.674, 1.544, 11.488], [7.557, 0.64, 10.33], [6.523, 4.466, 5.935], [3.907, 4.44, 5.798], [3.986, 0.092, 6.043], [7.962, 9.61, 9.971], [1.427, 7.761, 5.969], [8.323, 10.082, 7.0], [5.931, 7.886, 13.018], [3.771, 1.021, 12.874], [5.176, 6.732, 6.035], [1.083, 5.178, 8.622], [6.45, 5.825, 8.153], [5.37, 0.556, 8.182], [7.759, 1.839, 20.553], [2.751, 2.8, 17.475], [7.848, 4.257, 22.924], [1.731, 4.961, 16.906], [3.79, 8.841, 16.408], [8.44, 8.439, 19.71], [7.849, 8.038, 24.302], [0.853, 6.791, 22.721], [4.348, 4.263, 22.933], [6.099, 5.374, 23.207], [4.347, 8.041, 24.308], [10.493, 2.686, 16.469], [6.099, 0.129, 23.215], [0.849, 4.262, 22.933], [9.598, 1.492, 24.695], [6.079, 5.642, 21.159], [2.598, 1.497, 24.703], [4.348, 2.793, 24.326], [6.099, 1.494, 24.693], [4.416, 1.802, 20.701], [7.635, 6.922, 20.7], [1.102, 6.133, 18.956], [2.599, 9.189, 24.739], [2.598, 3.941, 24.746], [6.169, 0.29, 21.104], [1.001, 0.854, 19.046], [9.595, 3.937, 24.744], [0.851, 9.516, 22.923], [4.341, 1.544, 22.74], [7.757, 0.448, 19.026], [2.597, 6.747, 24.686], [4.171, 7.61, 14.853], [7.847, 1.539, 22.738], [9.556, 5.832, 20.88], [9.686, 0.475, 20.918], [2.517, 10.159, 17.337], [0.746, 8.82, 19.631], [4.385, 6.606, 20.499], [8.572, 7.88, 12.679], [4.336, 6.792, 22.722], [9.648, 9.966, 19.01], [0.85, 8.039, 24.308], [6.101, 9.185, 24.734], [2.599, 0.135, 23.22], [7.849, 9.512, 22.916], [5.916, 8.046, 20.398], [10.09, -0.01, 17.088], [4.347, 9.516, 22.923], [1.208, 1.192, 16.979], [0.848, 2.792, 24.327], [6.09, 9.684, 19.25], [9.6, 6.742, 24.675], [0.779, 2.02, 20.668], [9.598, 5.373, 23.207], [2.598, 5.379, 23.212], [2.674, 9.786, 19.361], [4.088, 5.497, 18.92], [6.102, 3.939, 24.745], [9.614, 5.072, 17.43], [2.763, 2.934, 20.339], [6.097, 6.745, 24.673], [0.85, 1.544, 22.74], [7.848, 2.79, 24.323], [2.541, 5.618, 21.077], [0.564, 3.555, 19.224], [9.597, 9.182, 24.733], [2.93, 8.098, 20.528], [1.123, 7.114, 20.652], [9.6, 0.129, 23.216], [4.465, 0.488, 19.198], [7.847, 6.786, 22.719], [2.448, 4.403, 18.862], [2.941, 3.665, 15.698], [1.478, 4.023, 14.496], [7.676, 5.875, 18.957], [9.207, 9.098, 15.014], [4.123, 4.954, 15.804], [4.377, 8.661, 18.316], [10.442, 8.183, 11.75], [9.455, 3.052, 20.95], [7.939, 7.173, 17.54], [3.994, 5.925, 12.777], [1.438, 9.082, 10.86], [3.522, 3.453, 11.796], [2.576, 0.422, 21.1], [4.39, 10.352, 15.229], [7.564, 6.586, 15.912], [0.76, 6.647, 16.996], [8.906, 3.874, 14.485], [9.318, 4.397, 19.264], [4.404, 2.538, 14.893], [10.314, 4.246, 15.472], [6.902, 8.718, 17.526], [6.04, 2.839, 20.599], [10.501, 6.283, 15.342], [6.456, 4.332, 15.052], [9.706, 7.888, 17.425]]}, "run_times": ["melt and quench of 2 cells with the learned potential PET-MAD, 64 runs (169 atoms): 2,236 to 5,344 s each on 4 vCPUs (AMD EPYC, Intel Xeon).", "r²SCAN relaxation, 127 runs (169 atoms): 127 to 1,087 s each on 16 vCPUs (AMD EPYC, Intel Xeon).", "HSE06 single point, 4 runs (169 atoms): 777 to 958 s each on 16 vCPUs (Intel Xeon)."]}